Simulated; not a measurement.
{"material": "amorphous SiO₂/largely crystalline HfO₂ with an oxide layer of 50% Al and 50% La", "family": "dipole layers between amorphous silica and largely crystalline hafnia", "design": {"dopant": "Al", "codopant": "La", "share": 50}, "added_cations_1e14_per_cm2": {"Al": 3.63, "La": 3.63}, "method": "Learned potentials made this structure. NEP89 quenched the two films, and PET-MAD relaxed them, and then, with every mass set to 25 u, melted the middle of the stack at 5000 K, held it at 3200 K for 4.5 ps, cooled it to 1400 K in 9 ps and then to 100 K, and relaxed it. r²SCAN at 500 eV (PAW, Γ point, dipole correction) then relaxed it for up to 12 steps, towards 0.12 eV/Å. Atoms tagged 0 stayed where the potentials put them, and those tagged 2 moved as one body. The undoped stacks' and crystalline oxides' values were calculated beforehand in the DFT code, with the same PAW files. A threshold shift is the vacuum step of a blank, which is the same stack with a layer of HfO₂, less this stack's.", "check_against_measurements": "This method missed its check: for six elements, differences between mean shifts were 0.32 V off, where 0.25 was allowed and predicting no change gives 0.44. That supports a large change's direction, and not its size. The other quantities are unchecked. Measured with Al alone, in other stacks: +40 mV for each 10¹⁴/cm² (Suarez-Segovia et al., IEEE Electron Device Letters), and +0.12 V for 0.56 nm of its oxide (Zheng et al., IEEE Transactions on Electron Devices, 2022).", "limits": "There is no silicon channel, gate metal or fixed charge, and the layer was put at the interface by hand. The potentials have no explicit long-range electrostatics. PET-MAD's energies favour large dipoles more than r²SCAN's do, so it probably exaggerates differences between layers. The slab's free faces can set its gap. The melt's height is fixed by an assumed volume for each oxide, which the added thickness mostly repeats.", "note": "This is one small glass. Its step scatters from glass to glass by 0.6 to 1.2 V, depending on the layer, so only the mean of many is a prediction. A state's shares are as the DFT code divides it among the atoms, and another division would give other shares.", "zero_of_the_shifts": "The blank only adds HfO₂ to HfO₂, which should shift nothing, yet its vacuum step lies 0.26 ± 0.05 V from that of the stack with no layer, for an unknown cause. So the zero of these shifts is unsure by about that much, and those from the blank were mostly more negative than the measured ones.", "threshold_shift_of_all_cells_V": {"mean": -0.405, "standard_error": 0.08, "cells": 128, "mean_from_the_stack_with_no_layer": -0.14}, "r2SCAN": {"vacuum_step_hafnia_less_silica_eV": -1.48, "slab_gap_eV": 4.261, "highest_filled_state_shares": {"Si": 0.02, "O": 0.91, "Hf": 0.01, "Al": 0.0, "La": 0.06}, "lowest_empty_state_shares": {"Si": 0.0, "O": 0.4, "Hf": 0.6, "Al": 0.0, "La": 0.0}, "threshold_shift_V": 0.001, "largest_force_left_eV_per_angstrom": 0.112, "dopants": {"Al": {"effective_coordination_number": 4.17, "oxygen_bond_angstrom": 1.773, "share_of_its_oxygens_on_Si": 0.44, "share_of_its_oxygens_on_Hf": 0.62}, "La": {"effective_coordination_number": 5.41, "oxygen_bond_angstrom": 2.434, "share_of_its_oxygens_on_Si": 0.3, "share_of_its_oxygens_on_Hf": 0.8}}, "Si_O_Si_bridges": 40, "oxygens_on_one_Si": 17, "O_O_bonds": 0}, "structure_from_the_learned_potentials": {"cell_angstrom": [10.5, 10.5, 29.0], "elements": "Si O Si O O O O O O Si O O Si O O O Si O O O Si O O O Si O O O O O Si O Si Si Si Si Si Si O O O O O Si Si O O O Si O O Si O Si Si O O Si O Si O O O O Si O O O O O Si O O Hf O O O O O O O O Hf Hf O Hf O O Hf O O O O O O O O O Hf Hf Hf Hf Hf Hf Hf O Hf O O O O O Hf Hf Hf Hf O O O Hf O O O Hf O O O Hf O O O O O Hf Hf O O O O Hf O Hf O O O O O O O O O Al La O O La Al Al O La La Al O O", "tags": "00101001100001000111111100000101000011100011011011010110011001000110111021122122111211212121211222121211122111121121221122221122221212211212122111111111111111111111", "positions_angstrom": [[4.132, 8.754, 5.944], [2.688, 8.373, 5.242], [10.4, 7.808, 13.227], [7.721, 10.191, 6.305], [9.102, 7.939, 12.21], [3.812, 10.216, 6.551], [1.936, 1.716, 6.062], [3.756, 2.866, 10.182], [3.487, 0.079, 10.487], [5.612, 3.394, 6.655], [0.353, 2.418, 8.152], [10.269, 0.332, 6.658], [8.254, 7.881, 8.479], [9.081, 2.894, 10.301], [8.756, 3.938, 7.914], [3.432, 5.638, 8.362], [9.342, 2.672, 8.745], [1.543, 1.683, 10.793], [1.288, 4.237, 11.849], [6.274, 1.529, 17.081], [4.05, 9.124, 10.879], [5.836, 4.305, 10.777], [2.787, 10.288, 18.095], [1.52, 6.264, 10.059], [0.407, 1.832, 6.613], [3.043, 1.366, 8.331], [9.001, 9.326, 8.462], [4.945, 4.82, 6.232], [0.233, 7.231, 5.563], [0.958, 6.724, 12.629], [9.237, 6.753, 6.002], [3.515, 7.98, 9.806], [8.638, 3.799, 6.287], [2.546, 6.866, 8.987], [3.883, 5.871, 6.807], [1.753, 7.31, 6.089], [0.81, 5.653, 11.383], [6.983, 1.541, 18.573], [5.745, 9.507, 10.935], [9.83, 2.774, 5.786], [2.514, 5.866, 5.912], [5.71, 3.415, 8.26], [9.874, 2.181, 12.65], [2.631, 1.492, 14.91], [7.04, 8.724, 6.086], [9.236, 1.7, 15.583], [1.613, 2.293, 13.895], [8.46, 1.379, 8.267], [5.313, 3.096, 9.824], [0.797, 9.113, 13.528], [4.424, 7.41, 6.832], [8.534, 6.708, 11.28], [5.634, 8.903, 5.281], [6.502, 4.587, 12.237], [8.593, 2.258, 11.721], [9.16, 6.843, 7.625], [8.917, 5.226, 5.574], [2.887, 1.493, 9.95], [7.935, 7.345, 9.94], [3.354, 1.25, 6.763], [6.888, 8.104, 7.607], [9.712, 5.659, 11.018], [7.098, 3.296, 5.99], [4.581, 2.198, 6.251], [8.854, 0.055, 7.417], [5.955, 1.669, 10.283], [7.918, 0.77, 11.53], [1.863, 7.658, 7.709], [7.316, 6.022, 12.09], [5.56, 4.822, 13.507], [6.276, 0.544, 11.41], [8.114, 7.74, 5.339], [9.215, 1.477, 23.704], [9.502, 10.244, 19.621], [0.099, 8.437, 19.655], [6.406, 1.474, 23.754], [9.216, 4.979, 23.702], [1.559, 1.44, 16.18], [1.476, 3.226, 21.942], [3.971, 8.475, 23.705], [6.581, 6.662, 18.357], [5.541, 4.457, 19.217], [2.712, 8.659, 14.318], [0.01, 10.224, 23.331], [5.31, 9.039, 18.766], [4.184, 3.16, 19.67], [3.966, 1.482, 23.7], [8.113, 5.004, 20.16], [7.843, 1.476, 22.231], [5.505, 1.455, 19.475], [4.007, 6.725, 21.745], [6.926, 6.616, 15.163], [9.222, 8.477, 23.705], [0.37, 6.66, 17.888], [8.698, 8.166, 17.027], [3.963, 4.979, 23.706], [6.405, 4.975, 23.755], [4.001, 3.232, 21.745], [8.706, 6.328, 15.961], [5.26, 6.726, 23.331], [7.156, 8.562, 18.219], [2.595, 4.977, 22.229], [9.425, 3.225, 19.594], [9.55, 6.595, 19.483], [0.123, 3.118, 15.669], [6.726, 3.226, 21.941], [0.013, 6.726, 23.326], [0.178, 4.918, 19.779], [0.11, 1.504, 19.795], [8.064, 1.498, 20.121], [0.221, 10.289, 17.926], [9.252, 3.225, 21.747], [1.598, 5.05, 18.216], [1.538, 1.41, 18.279], [7.843, 4.976, 22.231], [4.049, 10.268, 19.628], [9.255, 10.224, 21.747], [1.156, 4.976, 23.752], [2.794, 6.708, 18.019], [1.619, 8.408, 18.131], [1.156, 1.475, 23.758], [6.412, 8.477, 23.756], [6.729, 10.225, 21.939], [5.255, 3.226, 23.329], [3.751, 8.674, 12.402], [8.083, 8.439, 19.978], [6.731, 6.727, 21.944], [5.263, 10.224, 23.329], [1.479, 10.226, 21.943], [4.006, 10.223, 21.748], [2.886, 8.591, 20.045], [9.256, 6.727, 21.745], [3.068, 3.092, 17.967], [2.598, 8.477, 22.231], [2.592, 1.476, 22.232], [2.831, 1.498, 20.058], [2.873, 4.8, 19.981], [1.482, 6.728, 21.937], [7.472, 9.933, 14.914], [0.006, 3.225, 23.331], [0.22, 3.148, 17.823], [7.848, 8.476, 22.232], [1.162, 8.474, 23.754], [4.746, 4.944, 16.249], [7.898, 0.063, 18.279], [3.896, 2.416, 15.28], [9.46, 4.614, 15.25], [7.721, 3.094, 18.393], [4.378, 7.458, 14.661], [1.706, 8.596, 16.088], [8.663, 5.472, 17.828], [5.299, 5.903, 14.937], [9.801, 9.909, 15.677], [7.499, 3.274, 12.473], [3.172, 0.033, 14.507], [6.264, 8.677, 13.58], [7.144, 4.905, 18.625], [3.505, 3.777, 16.305], [5.798, 0.593, 12.952], [6.815, 1.706, 14.974], [4.513, 6.697, 19.448], [1.027, 2.561, 12.204], [9.737, 7.478, 14.655], [1.831, 4.424, 16.212]]}, "structure_after_r2SCAN": {"cell_angstrom": [10.5, 10.5, 29.0], "elements": "Si O Si O O O O O O Si O O Si O O O Si O O O Si O O O Si O O O O O Si O Si Si Si Si Si Si O O O O O Si Si O O O Si O O Si O Si Si O O Si O Si O O O O Si O O O O O Si O O Hf O O O O O O O O Hf Hf O Hf O O Hf O O O O O O O O O Hf Hf Hf Hf Hf Hf Hf O Hf O O O O O Hf Hf Hf Hf O O O Hf O O O Hf O O O Hf O O O O O Hf Hf O O O O Hf O Hf O O O O O O O O O Al La O O La Al Al O La La Al O O", "tags": "00101001100001000111111100000101000011100011011011010110011001000110111021122122111211212121211222121211122111121121221122221122221212211212122111111111111111111111", "positions_angstrom": [[4.132, 8.754, 5.944], [2.688, 8.373, 5.242], [10.49, 7.741, 13.052], [7.721, 10.191, 6.305], [9.228, 7.878, 12.004], [3.812, 10.216, 6.551], [1.936, 1.716, 6.062], [3.849, 2.759, 10.244], [3.596, 0.022, 10.469], [5.612, 3.394, 6.655], [0.353, 2.418, 8.152], [10.269, 0.332, 6.658], [8.254, 7.881, 8.479], [9.118, 2.887, 10.302], [8.756, 3.938, 7.914], [3.432, 5.638, 8.362], [9.342, 2.672, 8.745], [1.567, 1.557, 10.694], [1.411, 4.146, 11.721], [6.271, 1.223, 16.857], [4.187, 9.058, 10.77], [5.947, 4.233, 10.727], [2.891, 10.003, 17.768], [1.503, 6.271, 10.024], [0.407, 1.832, 6.613], [3.043, 1.366, 8.331], [9.001, 9.326, 8.462], [4.945, 4.82, 6.232], [0.233, 7.231, 5.563], [1.054, 6.607, 12.572], [9.237, 6.753, 6.002], [3.564, 7.957, 9.727], [8.638, 3.799, 6.287], [2.546, 6.866, 8.987], [3.883, 5.871, 6.807], [1.753, 7.31, 6.089], [0.866, 5.552, 11.318], [7.078, 1.235, 18.298], [5.875, 9.43, 10.754], [9.83, 2.774, 5.786], [2.514, 5.866, 5.912], [5.71, 3.415, 8.26], [9.973, 2.186, 12.621], [2.768, 1.252, 14.667], [7.04, 8.724, 6.086], [9.304, 1.517, 15.348], [1.77, 2.108, 13.678], [8.46, 1.379, 8.267], [5.382, 3.022, 9.808], [0.889, 9.039, 13.33], [4.424, 7.41, 6.832], [8.604, 6.6, 11.195], [5.634, 8.903, 5.281], [6.581, 4.506, 12.191], [8.672, 2.218, 11.71], [9.16, 6.843, 7.625], [8.917, 5.226, 5.574], [2.957, 1.417, 9.938], [7.928, 7.239, 9.896], [3.354, 1.25, 6.763], [6.888, 8.104, 7.607], [9.763, 5.524, 10.979], [7.098, 3.296, 5.99], [4.581, 2.198, 6.251], [8.854, 0.055, 7.417], [6.078, 1.598, 10.188], [8.023, 0.724, 11.502], [1.863, 7.658, 7.709], [7.408, 5.942, 12.071], [5.578, 4.715, 13.402], [6.39, 0.449, 11.291], [8.114, 7.74, 5.339], [9.334, 1.169, 23.364], [9.597, 9.948, 19.3], [0.192, 8.129, 19.347], [6.525, 1.166, 23.414], [9.335, 4.671, 23.361], [1.657, 1.164, 15.892], [1.595, 2.918, 21.602], [4.09, 8.167, 23.365], [6.763, 6.374, 18.142], [5.653, 4.138, 18.903], [2.8, 8.433, 14.118], [0.129, 9.916, 22.99], [5.371, 8.716, 18.383], [4.296, 2.848, 19.345], [4.085, 1.174, 23.36], [8.217, 4.693, 19.83], [7.962, 1.168, 21.891], [5.616, 1.134, 19.231], [4.126, 6.417, 21.405], [7.039, 6.404, 15.055], [9.34, 8.169, 23.364], [0.451, 6.357, 17.544], [8.892, 7.85, 16.888], [4.082, 4.671, 23.365], [6.524, 4.667, 23.415], [4.12, 2.925, 21.405], [8.876, 6.092, 15.721], [5.379, 6.418, 22.99], [7.239, 8.288, 17.898], [2.713, 4.669, 21.889], [9.542, 2.954, 19.24], [9.601, 6.322, 19.123], [0.243, 2.875, 15.309], [6.845, 2.918, 21.601], [0.132, 6.418, 22.986], [0.258, 4.653, 19.45], [0.202, 1.228, 19.476], [8.162, 1.18, 19.788], [0.343, 10.001, 17.649], [9.371, 2.917, 21.407], [1.681, 4.763, 17.908], [1.649, 1.136, 17.982], [7.962, 4.668, 21.89], [4.155, 9.964, 19.283], [9.374, 9.916, 21.406], [1.275, 4.669, 23.412], [2.876, 6.422, 17.7], [1.712, 8.115, 17.855], [1.274, 1.167, 23.418], [6.531, 8.169, 23.416], [6.848, 9.917, 21.598], [5.374, 2.918, 22.988], [3.949, 8.507, 12.268], [8.167, 8.197, 19.668], [6.85, 6.419, 21.604], [5.382, 9.916, 22.989], [1.598, 9.918, 21.602], [4.124, 9.915, 21.408], [2.991, 8.291, 19.709], [9.374, 6.42, 21.404], [3.185, 2.769, 17.65], [2.717, 8.169, 21.891], [2.711, 1.169, 21.891], [2.937, 1.192, 19.732], [2.978, 4.489, 19.642], [1.601, 6.42, 21.596], [7.517, 9.695, 14.765], [0.125, 2.917, 22.991], [0.346, 2.885, 17.503], [7.966, 8.168, 21.892], [1.281, 8.167, 23.414], [4.872, 4.709, 16.123], [8.008, -0.222, 17.929], [4.041, 2.178, 15.014], [9.703, 4.465, 14.916], [7.812, 2.776, 18.074], [4.488, 7.282, 14.548], [1.782, 8.317, 15.822], [8.77, 5.097, 17.492], [5.391, 5.744, 14.852], [9.863, 9.725, 15.482], [7.561, 3.195, 12.47], [3.306, -0.208, 14.294], [6.337, 8.449, 13.402], [7.247, 4.587, 18.31], [3.638, 3.528, 16.042], [5.852, 0.445, 12.805], [6.845, 1.483, 14.786], [4.615, 6.377, 19.093], [1.115, 2.481, 12.068], [9.762, 7.39, 14.433], [1.971, 4.152, 15.908]]}, "run_times": ["melt and quench of 2 cells with the learned potential PET-MAD, 64 runs (164 atoms): 2,289 to 4,539 s each on 4 vCPUs (AMD EPYC, Intel Xeon).", "r²SCAN relaxation, 128 runs (164 atoms): 127 to 995 s each on 16 vCPUs (AMD EPYC, Intel Xeon).", "HSE06 single point, 4 runs (164 atoms): 463 to 758 s each on 16 vCPUs (AMD EPYC)."]}